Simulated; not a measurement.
{"material": "Tl(0001) on TaSi₂(0001) (C40 structure)", "family": "metal films on silicides and a germanide", "design": {"metal": "Tl(0001)", "substrate": "TaSi2(0001)"}, "interface": "Tl(0001) on TaSi₂(0001) (C40 structure)", "metal_structure": "hcp", "model": "A clean film on a clean face, at 0 K. It is strained to a common cell with at least six of its atoms to a layer, and never to a smaller one or a multiple of that, even where the two lattices match, so it usually meets the face at many different sites. The work of adhesion is the work to part them, or twice the metal's surface energy if that is less. The contact angle follows from it by the Young–Dupré equation.", "method": "r²SCAN+rVV10 with PAW at 450 eV, in the DFT code. The learned potential PET-MAD searched for the face's reconstruction and the film's placing, and DFT relaxed the lowest that it found, with the ceramic's lower half held and the film's outer layers rigid. There is no dipole correction. Each material's crystal and surface energy, and an insulator's band edges, were calculated once beforehand, and aren't among this design's timed runs.", "check_against_measurements": {"summary": "No measurement of wetting was found for these crystals, so the values are unchecked. On insulating oxides and halides, the same method's changes were 0.73 J/m² off, against 0.84 for predicting none.", "properties": {}}, "known_limit": "The work to part is the strained film's, while the metal's surface energy is the unstrained one. The contact angle, the cap on the work of adhesion and any interface energy therefore mix the two, and may be biased where the strain changes the film's area by over 5%, as it does in this cell. The size of that bias wasn't calculated.", "work_of_adhesion_J_per_m2": 0.94, "work_to_part_J_per_m2": 1.33, "work_to_part_before_sides_relax_J_per_m2": 1.46, "work_to_part_by_PET_MAD_J_per_m2": 1.23, "given_back_as_sides_relax_J_per_m2": {"film": 0.08, "ceramic": 0.06}, "contact_angle_degrees": 0, "metal_surface_energy_J_per_m2": 0.47, "ceramic_surface_energy_mean_of_both_faces_J_per_m2": 2.76, "first_layer_above_highest_ceramic_atom_angstrom": 2.52, "first_layer_to_nearest_ceramic_atom": {"Tl–Ta": {"least_angstrom": 2.95, "mean_angstrom": 3.2, "film_atoms": 7, "film_atoms_near_the_least": 4, "near_means_within_angstrom": 0.35}, "Tl–Si": {"least_angstrom": 2.77, "mean_angstrom": 2.96, "film_atoms": 7, "film_atoms_near_the_least": 5, "near_means_within_angstrom": 0.35}}, "in_the_top_angstrom_of_a_cell_of_the_bare_face": "2 Si and 1 Ta", "area_angstrom2": 78.7, "film_principal_strains": [0.0327, 0.0327], "angle_as_laid_between_film_shortest_in_plane_bond_and_face_shortest_repeat_degrees": 19.1, "k_mesh": [3, 3, 1], "crystals": ["TaSi₂ is indexed in P6422, with a = 4.767 Å, c = 6.556 Å, as DFT relaxed it. It started from the Crystallography Open Database's entry 1532207, which PET-MAD relaxed first."], "structure_relaxed_by_PET_MAD": {"cell_angstrom": [[9.533, 0.0, 0.0], [-4.767, 8.256, 0.0], [0.0, 0.0, 32.97]], "elements": ["Ta", "Ta", "Ta", "Ta", "Si", "Si", "Si", "Si", "Si", "Si", "Si", "Si", "Ta", "Ta", "Ta", "Ta", "Si", "Si", "Si", "Si", "Si", "Si", "Si", "Si", "Ta", "Ta", "Ta", "Ta", "Si", "Si", "Si", "Si", "Si", "Si", "Si", "Si", "Ta", "Ta", "Ta", "Ta", "Si", "Si", "Si", "Si", "Si", "Si", "Si", "Si", "Ta", "Ta", "Ta", "Ta", "Si", "Si", "Si", "Si", "Si", "Si", "Si", "Si", "Ta", "Ta", "Ta", "Ta", "Si", "Si", "Si", "Si", "Si", "Si", "Si", "Si", "Tl", "Tl", "Tl", "Tl", "Tl", "Tl", "Tl", "Tl", "Tl", "Tl", "Tl", "Tl", "Tl", "Tl", "Tl", "Tl", "Tl", "Tl", "Tl", "Tl", "Tl", "Tl", "Tl", "Tl", "Tl", "Tl", "Tl", "Tl"], "positions_angstrom": [[2.385, 0.001, 5.676], [0.001, 4.129, 5.676], [7.151, 0.001, 5.676], [4.768, 4.129, 5.676], [0.022, 1.412, 5.501], [-2.362, 5.54, 5.501], [4.788, 1.412, 5.501], [2.405, 5.54, 5.501], [2.365, 2.716, 5.5], [-0.019, 6.844, 5.5], [7.131, 2.716, 5.5], [4.748, 6.844, 5.5], [-1.191, 2.064, 7.782], [-3.574, 6.192, 7.782], [3.576, 2.064, 7.782], [1.192, 6.192, 7.782], [1.261, 3.483, 7.76], [-1.122, 7.611, 7.76], [6.027, 3.483, 7.76], [3.644, 7.611, 7.76], [1.124, 0.645, 7.76], [-1.26, 4.773, 7.76], [5.89, 0.645, 7.76], [3.507, 4.773, 7.76], [1.192, 2.064, 9.962], [-1.192, 6.192, 9.962], [5.958, 2.064, 9.962], [3.575, 6.192, 9.962], [3.632, 0.655, 9.962], [1.249, 4.783, 9.962], [8.399, 0.655, 9.962], [6.016, 4.783, 9.962], [-1.249, 3.473, 9.962], [-3.632, 7.601, 9.962], [3.518, 3.473, 9.962], [1.134, 7.601, 9.962], [2.381, -0.001, 12.16], [0.0, 4.126, 12.156], [7.149, -0.001, 12.159], [4.764, 4.128, 12.154], [0.009, 1.311, 12.151], [-2.379, 5.442, 12.143], [4.774, 1.312, 12.151], [2.387, 5.442, 12.153], [2.377, 2.815, 12.151], [-0.004, 6.941, 12.153], [7.15, 2.81, 12.144], [4.757, 6.944, 12.149], [-1.187, 2.063, 14.313], [-3.577, 6.192, 14.306], [3.571, 2.061, 14.314], [1.195, 6.195, 14.321], [1.251, 3.472, 14.348], [-1.132, 7.606, 14.342], [6.021, 3.452, 14.315], [3.634, 7.593, 14.351], [1.135, 0.665, 14.354], [-1.25, 4.801, 14.323], [5.901, 0.652, 14.346], [3.516, 4.783, 14.346], [1.188, 2.074, 16.489], [-1.228, 6.206, 16.459], [6.005, 2.052, 16.462], [3.577, 6.174, 16.48], [3.604, 0.659, 16.538], [1.123, 4.794, 16.528], [8.374, 0.646, 16.54], [5.963, 4.744, 16.48], [-1.182, 3.516, 16.499], [-3.614, 7.598, 16.538], [3.664, 3.459, 16.525], [1.182, 7.606, 16.558], [9.243, 6.255, 19.255], [6.764, 8.793, 19.14], [7.164, 12.288, 19.09], [2.881, 7.519, 19.183], [9.95, 10.093, 19.28], [1.03, 13.751, 19.164], [3.82, 10.815, 19.154], [2.85, 12.811, 21.902], [4.888, 7.014, 21.98], [5.586, 10.493, 22.026], [11.002, 5.752, 21.965], [8.357, 8.155, 21.925], [8.98, 11.701, 21.958], [2.186, 9.272, 21.967], [8.78, 6.179, 24.712], [6.056, 8.538, 24.712], [6.738, 12.076, 24.712], [2.652, 7.358, 24.712], [9.461, 9.717, 24.712], [0.609, 13.256, 24.712], [3.333, 10.897, 24.712], [2.652, 12.862, 27.47], [4.695, 6.965, 27.47], [5.376, 10.504, 27.47], [10.823, 5.786, 27.47], [8.099, 8.145, 27.47], [8.78, 11.683, 27.47], [1.971, 9.324, 27.47]]}, "structure_relaxed_by_DFT": {"cell_angstrom": [[9.533, 0.0, 0.0], [-4.767, 8.256, 0.0], [0.0, 0.0, 32.97]], "elements": ["Ta", "Ta", "Ta", "Ta", "Si", "Si", "Si", "Si", "Si", "Si", "Si", "Si", "Ta", "Ta", "Ta", "Ta", "Si", "Si", "Si", "Si", "Si", "Si", "Si", "Si", "Ta", "Ta", "Ta", "Ta", "Si", "Si", "Si", "Si", "Si", "Si", "Si", "Si", "Ta", "Ta", "Ta", "Ta", "Si", "Si", "Si", "Si", "Si", "Si", "Si", "Si", "Ta", "Ta", "Ta", "Ta", "Si", "Si", "Si", "Si", "Si", "Si", "Si", "Si", "Ta", "Ta", "Ta", "Ta", "Si", "Si", "Si", "Si", "Si", "Si", "Si", "Si", "Tl", "Tl", "Tl", "Tl", "Tl", "Tl", "Tl", "Tl", "Tl", "Tl", "Tl", "Tl", "Tl", "Tl", "Tl", "Tl", "Tl", "Tl", "Tl", "Tl", "Tl", "Tl", "Tl", "Tl", "Tl", "Tl", "Tl", "Tl"], "positions_angstrom": [[2.385, 0.001, 5.676], [0.001, 4.129, 5.676], [7.151, 0.001, 5.676], [4.768, 4.129, 5.676], [0.022, 1.412, 5.501], [-2.362, 5.54, 5.501], [4.788, 1.412, 5.501], [2.405, 5.54, 5.501], [2.365, 2.716, 5.5], [-0.019, 6.844, 5.5], [7.131, 2.716, 5.5], [4.748, 6.844, 5.5], [-1.191, 2.064, 7.782], [-3.574, 6.192, 7.782], [3.576, 2.064, 7.782], [1.192, 6.192, 7.782], [1.261, 3.483, 7.76], [-1.122, 7.611, 7.76], [6.027, 3.483, 7.76], [3.644, 7.611, 7.76], [1.124, 0.645, 7.76], [-1.26, 4.773, 7.76], [5.89, 0.645, 7.76], [3.507, 4.773, 7.76], [1.192, 2.064, 9.962], [-1.192, 6.192, 9.962], [5.958, 2.064, 9.962], [3.575, 6.192, 9.962], [3.632, 0.655, 9.962], [1.249, 4.783, 9.962], [8.399, 0.655, 9.962], [6.016, 4.783, 9.962], [-1.249, 3.473, 9.962], [-3.632, 7.601, 9.962], [3.518, 3.473, 9.962], [1.134, 7.601, 9.962], [2.38, 0.002, 12.152], [0.006, 4.123, 12.15], [7.153, -0.002, 12.151], [4.764, 4.13, 12.148], [0.015, 1.312, 12.164], [-2.38, 5.445, 12.147], [4.771, 1.317, 12.156], [2.391, 5.446, 12.164], [2.376, 2.807, 12.166], [-0.006, 6.939, 12.156], [7.148, 2.808, 12.15], [4.752, 6.944, 12.161], [-1.194, 2.06, 14.331], [-3.577, 6.191, 14.323], [3.59, 2.068, 14.355], [1.18, 6.187, 14.348], [1.263, 3.48, 14.377], [-1.132, 7.622, 14.342], [6.025, 3.469, 14.322], [3.636, 7.606, 14.381], [1.133, 0.647, 14.39], [-1.261, 4.786, 14.32], [5.898, 0.631, 14.343], [3.503, 4.771, 14.37], [1.217, 2.086, 16.522], [-1.257, 6.211, 16.427], [6.03, 2.043, 16.427], [3.544, 6.171, 16.499], [3.614, 0.647, 16.605], [1.027, 4.793, 16.62], [8.409, 0.672, 16.609], [5.944, 4.732, 16.546], [-1.166, 3.53, 16.538], [-3.649, 7.556, 16.607], [3.755, 3.472, 16.624], [1.149, 7.608, 16.601], [9.219, 6.309, 19.217], [6.682, 8.811, 19.106], [7.084, 12.297, 19.045], [2.771, 7.571, 19.141], [9.75, 10.1, 19.208], [0.914, 13.922, 19.138], [3.714, 10.77, 19.13], [2.728, 12.8, 21.692], [4.756, 6.986, 21.9], [5.505, 10.497, 21.883], [10.91, 5.757, 21.867], [8.229, 8.161, 21.842], [8.894, 11.743, 21.813], [2.08, 9.321, 21.874], [8.86, 6.177, 24.423], [6.137, 8.536, 24.423], [6.818, 12.074, 24.423], [2.732, 7.357, 24.423], [9.541, 9.716, 24.423], [0.689, 13.254, 24.423], [3.413, 10.895, 24.423], [2.732, 12.861, 27.182], [4.775, 6.964, 27.182], [5.456, 10.502, 27.182], [10.903, 5.784, 27.182], [8.179, 8.143, 27.182], [8.86, 11.681, 27.182], [2.051, 9.322, 27.182]]}, "work_of_adhesion_is_capped": "The calculated work to part is larger than the metal's own work of cohesion, so the work of adhesion is the latter. The work to part is the interface's, and a margin of under about 0.1 J/m² doesn't settle which would break first.", "run_times": ["search of a film's placings with PET-MAD (100 atoms): 42 s on 16 vCPUs (Intel Xeon).", "r²SCAN+rVV10 relaxation of a slab, 5 runs (28 to 100 atoms): 72 to 445 s each on 16 vCPUs (AMD EPYC, Intel Xeon)."]}